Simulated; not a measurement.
{"formula": "Cs2K2OBr2", "space_group": "I4/mmm", "property": "effective masses", "method": {"name": "r²SCAN+rVV10 without spin–orbit coupling or phonons, as the bare bands' conductivity masses, averaged over each edge's carriers at 300 K", "program": "The DFT code and BoltzTraP2 26.3.1", "known_error": "In our tests against HSE06 with spin–orbit coupling, r²SCAN's mean masses were 8% off for the electrons of 12 semiconductors and 13% off for the holes of nine, which were mostly too light."}, "notes": ["A carrier's mass is the harmonic mean over directions.", "The distance to the next band is the least at one k-point, among the states within 0.1 eV of the edge.", "Values are capped at 50 mₑ. A heavier mass is only rough, and the interpolation's noise can make it far too light.", "The remaining notes are on the crystal's structure and ground state.", "The gap in r²SCAN+rVV10 is typically 20 to 30% too narrow, by our tests."], "values": {"electron_mass_mₑ": 0.41, "electron_masses_by_direction_mₑ": {"in the ab plane": 0.39, "along c": 0.45}, "electron_density_of_states_mass_mₑ": 0.4, "effective_density_of_conduction_states_at_300_K_per_cm3": 6.3e+18, "conduction_bottom_at": "Γ", "distance_to_the_next_conduction_band_eV": 0.6, "hole_mass_mₑ": 2.2, "hole_masses_by_direction_mₑ": {"in the ab plane": 1.5, "along c": "over 50"}, "hole_density_of_states_mass_mₑ": 6.4, "effective_density_of_valence_states_at_300_K_per_cm3": 4.1e+20, "valence_top_at": "Γ", "distance_to_the_next_valence_band_eV": 0.0}, "structure": {"cell": {"a": 5.234, "c": 17.642}, "sites": [["Cs", "4e", 0, 0, 0.1557], ["K", "4c", 0, 0.5, 0], ["O", "2a", 0, 0, 0], ["Br", "4e", 0, 0, 0.3713]], "relaxed_in": "r²SCAN+rVV10", "starting_structure": "a calculated one, made by putting other elements into a structure from the Materials Project or the Crystallography Open Database and relaxing it with the learned potential PET-OMat"}, "ground_state": {"method": "r²SCAN+rVV10", "program": "dft", "energy_above_hull_meV_per_atom": 0, "magnetic_order": "none"}, "notes_on_the_results": {"notes": ["Holes, whose edge lies at Γ: 1.46 mₑ in the ab plane and 54 along c, with a harmonic mean of 2.16. Their density-of-states mass, with all bands and valleys, is 6.41 mₑ. Two bands meet at the edge, to within 5 meV."]}, "run_times": {"this_property": ["r²SCAN+rVV10 single point with band energies, 2 runs (7 atoms, 36 k-points): 5 s (bands at 1 k-point) and 7 s (bands at 30 k-points) on 4 vCPUs (AMD EPYC).", "r²SCAN+rVV10 single point with band energies, 5 runs (7 atoms, 36 k-points): from 6 s (bands at 127 k-points) to 11 s (bands at 320 k-points) on 16 vCPUs, summing to 42 s.", "BoltzTraP2, band interpolation and Boltzmann transport (7 atoms, 4 bands, 542 irreducible k-points): 13 s on 4 vCPUs (AMD EPYC).", "Together these used 13 vCPU-minutes."]}}